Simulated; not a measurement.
{"material": "amorphous Si₃₅Se₆₅", "nominal_atomic_percent": {"Se": 65.0, "Si": 35.0}, "how_its_cells_were_made": "A learned potential (a NEP) cooled 6 melts of about 100 atoms (starting temperature 1200 K) at 0.7 K/ps, under 0.3 GPa, and another, PET-MAD, annealed them. VASP, in r²SCAN+rVV10 without spin, then relaxed each glass's atoms and volume at 0 K. The melts were cooled under a load, which was chosen to bring six trial glasses near their measured densities. So fast a quench leaves more disorder than a real glass has, and the composition may really crystallise or unmix.", "cell": "Number 3 of 6. One cell's values scatter about the glass's.", "atoms_in_the_cell": {"Se": 65, "Si": 35}, "structure": {"method": "A learned potential's quench, last relaxed in r²SCAN+rVV10 by our DFT code.", "cubic_cell_side_angstrom": 14.754, "positions_angstrom": {"Se": [[6.53, 6.58, 8.99], [14.11, 5.88, 7.39], [14.58, 0.87, 5.01], [6.21, 11.32, 4.99], [3.6, 8.73, 4.61], [8.88, 5.81, 3.6], [4.01, 2.37, 1.12], [4.06, 6.48, 0.69], [2.72, 12.94, 4.59], [8.93, 1.96, 12.54], [4.14, 9.31, 9.72], [0.65, 9.18, 7.59], [12.05, 11.13, 2.27], [7.82, 9.95, 10.47], [10.85, 10.92, 12.33], [6.36, 9.73, 1.91], [0.02, 12.25, 12.43], [7.62, 11.96, 13.82], [10.25, 5.84, 6.91], [10.83, 12.28, 5.34], [4.78, 12.19, 11.5], [14.59, 13.46, 1.68], [14.47, 11.84, 5.56], [8.59, 12.72, 2.39], [8.21, 7.04, 0.5], [12.16, 3.94, 4.71], [7.82, 1.41, 1.33], [9.26, 9.19, 4.0], [0.67, 5.8, 14.05], [13.82, 2.59, 1.62], [11.82, 7.24, 1.56], [0.25, 4.41, 10.9], [5.66, 3.96, 3.6], [2.3, 9.16, 14.12], [5.48, 3.44, 7.07], [1.21, 10.58, 2.24], [10.15, 4.1, 0.3], [13.61, 9.23, 14.04], [12.42, 0.28, 13.87], [12.97, 11.78, 9.09], [12.14, 6.43, 12.52], [5.97, 8.65, 13.01], [0.73, 7.12, 2.57], [8.33, 13.59, 10.83], [1.52, 0.74, 13.62], [8.74, 3.52, 9.05], [5.53, 0.46, 13.14], [1.59, 12.64, 8.88], [1.33, 3.98, 4.55], [8.64, 5.64, 11.9], [0.47, 8.12, 10.96], [3.47, 12.83, 0.68], [2.74, 6.16, 8.55], [12.53, 8.64, 5.17], [3.65, 6.11, 11.8], [14.05, 0.4, 10.66], [1.4, 2.65, 8.22], [5.74, 3.33, 10.78], [3.42, 1.14, 6.2], [9.81, 9.2, 13.73], [11.37, 0.26, 2.73], [5.85, 0.06, 3.68], [12.38, 3.04, 8.47], [8.74, 2.57, 5.35], [6.3, 4.03, 14.2]], "Si": [[12.2, 4.71, 6.86], [4.48, 7.06, 9.75], [7.07, 4.28, 5.5], [3.99, 7.77, 13.56], [10.76, 12.82, 3.11], [14.41, 4.02, 8.68], [8.35, 5.09, 14.07], [14.39, 14.47, 12.81], [14.18, 7.36, 12.87], [13.14, 0.41, 1.28], [5.69, 10.1, 11.22], [2.51, 1.21, 2.39], [3.65, 0.2, 4.16], [0.05, 11.37, 7.77], [4.81, 10.36, 3.47], [9.95, 4.45, 5.09], [7.99, 3.56, 11.18], [7.15, 1.9, 13.99], [0.6, 2.2, 3.29], [1.89, 7.24, 0.61], [6.61, 13.36, 12.34], [1.41, 2.19, 6.0], [7.78, 10.81, 3.38], [8.73, 11.58, 11.85], [11.24, 10.3, 4.25], [11.7, 7.98, 14.16], [9.94, 5.96, 1.61], [14.63, 9.57, 5.46], [6.55, 4.21, 8.84], [1.79, 14.39, 0.87], [1.61, 6.21, 10.54], [3.11, 11.77, 2.68], [1.48, 8.94, 3.77], [5.87, 2.02, 2.49], [14.54, 12.95, 10.27]]}}, "density": {"method": "The volume that VASP's r²SCAN+rVV10 gave after the learned potential's quench.", "known_error": "It was about 4% under the measured density in 32 chalcogenide glasses and films.", "g_per_cm3": 3.16}, "thermal_conductivity": {"method": "Calculated by the harmonic theory of Allen and Feldman, in r²SCAN+rVV10 without spin, by our plane-wave PAW DFT code. That relaxed the cell's atoms again at its volume, to 0.003 eV/Å, and found its force constants by perturbation theory, at 300 eV and Γ. They were interpolated to 4×4×4 wavevectors, with the long-ranged forces of the Born charges. A mode's diffusivity sums its couplings to the others by the heat flux, and we gave that sum's delta function a Gaussian's standard deviation of 0.52 meV, which is four spacings of the lower half of the modes. The modes have Bose–Einstein statistics, and the structure is frozen at every temperature. Anharmonicity, the long free paths of sound waves, any electrons' heat and a film's interfaces are left out.", "known_error": "It usually reads low, and it failed its check on changes. For about 35 chalcogenide glasses and films at room temperature, it gave a median of about 0.75 of the measured value, and 0.6 to 1.15 for eight in ten. Most bulk selenides read about 0.7, as did Ge₂Sb₂Te₅, the best-measured film, while one laboratory's films and two Te-rich glasses mostly read high. It followed the changes among bulk Ge–Ga–Se glasses, but among like tellurides it did worse than assuming none. Other temperatures are unchecked, and many such glasses soften or crystallise below 600 K.", "at_300_k_w_per_m_k": 0.183, "along_x_y_and_z_at_300_k_w_per_m_k": [0.198, 0.139, 0.212], "by_temperature_w_per_m_k": {"100 K": 0.141, "150 K": 0.159, "200 K": 0.171, "250 K": 0.178, "300 K": 0.183, "400 K": 0.188, "500 K": 0.191, "600 K": 0.192}}, "dielectric_response": {"method": "Perturbation theory in r²SCAN+rVV10 by our DFT code, on one shifted k-point, with the ions' part from the harmonic modes at Γ. One soft mode can dominate that part in a cell.", "known_error": "These weren't checked against measurements, and defect levels in a quenched cell's gap can inflate them. In 99 chalcogenide cells the electronic constant was a median 6% above that of a method in VASP, and the static one 9%.", "electronic_dielectric_constant": 4.53, "static_dielectric_constant": 5.87, "mean_born_charges_e": {"Se": -1.1, "Si": 2.05}}, "run_times": ["r²SCAN+rVV10 relaxation, perturbation theory with a field and Allen–Feldman sums in our DFT code (100 atoms): 867 s on 16 vCPUs (AMD EPYC)."]}